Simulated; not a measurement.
{"formula": "AgCuAlF6", "space_group": "C2/c", "property": "Bader charges", "method": {"name": "r²SCAN+U (U = 3 eV on Cu), with Bader's analysis of the density", "program": "our DFT code", "known_error": "In our tests on over 100 crystals, our DFT code's and VASP's mean charges of an element differed by 0.01 e in the median, and by about 0.3 e at most, in perchlorates, where our DFT code's match a calculation with all the electrons."}, "notes": ["A Bader charge is not an oxidation state: in a salt it's usually smaller, and in an alloy it also counts how the atoms share the space.", "Our own script averages the atoms' charges, and gives any maximum of the density on a bond between two like atoms of a non-metal or metalloid to those atoms.", "The remaining notes are on the crystal's structure and ground state.", "In our tests on five chlorides and bromides, the gap in r²SCAN with a U was up to 1.5 eV too narrow. We have tested no fluoride, whose gap may be several eV too narrow.", "r²SCAN+U can choose the wrong magnetic order, or give one to a crystal that really has none.", "Where Cu is beyond divalent, the gap and the moments can be false: r²SCAN with a U gave both to LaCuO₃, whose films are paramagnetic metals (Wang et al., arXiv:2504.07369, 2025).", "With a U, an order of the d orbitals can distort a crystal far more than it really does."], "caution": "The crystal's structure or ground state is in some doubt; see the notes after the results.", "structure": {"cell": {"a": 5.06, "b": 9.031, "c": 10.303, "beta": 90.49}, "sites": [["Ag", "4a", 0, 0, 0], ["Cu", "4e", 0, 0.329, 0.25], ["Al", "4e", 0, 0.6631, 0.25], ["F", "8f", 0.1384, 0.4819, 0.6526], ["F", "8f", 0.1763, 0.1932, 0.656], ["F", "8f", 0.2169, 0.1781, 0.1439]], "relaxed_in": "r²SCAN+U (U = 3 eV on Cu)", "starting_structure": "a calculated one from the Alexandria database"}, "values": {"mean_charges_e": {"Ag": 0.85, "Cu": 1.45, "Al": 2.63, "F": -0.82}, "mean_basin_volumes_Å3": {"Ag": 20.3, "Cu": 9.1, "Al": 3.0, "F": 14.1}}, "ground_state": {"method": "r²SCAN+U", "program": "our DFT code", "energy_above_hull_meV_per_atom": 43, "magnetic_order": "antiferromagnetic", "kind_of_order_is_decided_in_this_method": false}, "notes_on_the_results": {"notes": ["The remaining notes are on the crystal's structure and ground state.", "The crystal's relaxation began in space group P-31c with 18 atoms in the primitive cell, and didn't keep that symmetry.", "The magnetic order is undecided, since the lowest states are too close to rank with confidence.", "The gap depends on the order: in r²SCAN+U and on the same k-points, another state, with a net moment of 1.0 μB per formula unit, has a gap that is 0.06 eV narrower."]}, "run_times": {"this_property": ["Our DFT code, r²SCAN+U single point with Bader charges (18 atoms, 160 k-points, spin-polarised): 42 s on 16 vCPUs (AMD EPYC)."]}}